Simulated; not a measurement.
{"formula": "La5Sn2NTe", "space_group": "P4/mmm", "property": "orbital make-up of the electronic states", "method": {"name": "r²SCAN+rVV10, with Löwdin's projections of the states", "program": "our DFT code", "known_error": "In our tests on 61 crystals, our DFT code and VASP agreed within 0.05 eV on a centre and 1 point on a share nine times in ten, but another choice of orbitals often changes a share by 10 to 60% of itself, and typically moves a centre by 0.1 eV, or by 0.3 for an early metal's d and 0.7 for a metal's p."}, "notes": ["Our DFT code projects the states on free atoms' orbitals, made orthogonal by Löwdin's method, and our own script averages over energy, so counts and shares are approximate.", "A shell's centre is the mean energy of the middle 80% of its filled states, over all its element's atoms, and its marks are the means around their 10% and 90% points. Its count includes its share of the bonds, so a formally empty shell has one too.", "What a shell has below the lowest energy that is counted, as in the 2s bands of N, O and F, is left out, so its count can be short.", "Energies are from the Fermi level, and states are counted down to −12 eV, or −17 for Sn 5s and Te 5s. A shell may have gaps between its marks, so its centre is a mean and needn't be a level. Weight in a distant band can pull a mark far out, and the centre too.", "Densities of states are of both spins, and are converged to about 5%, except beside narrow peaks and in dips. Those at the Fermi level are averaged over about 0.1 eV, so beside a steep edge they take in its tail.", "The rest of the states lies in shells that aren't named, such as most elements' outer s, or in no orbital, as between the atoms. Most metals' empty p shells aren't projected on, so their neighbours' counts and shares take in part of that weight.", "The d shell of La is wide enough to take in part of the neighbours' states, so its weight in the filled states and at the Fermi level can be too high.", "The f shell of La is empty in the free atom, so its count is mixed in from other states, and its weight in the filled states and at the Fermi level depends much on the projection.", "These states are calculated without spin–orbit coupling, which would split Sn 5p and Te 5p."], "caution": "The crystal's structure or ground state is in some doubt; see the notes after the results.", "values": {"filled_shells": {"La 5d": {"electrons_per_atom": 1.9, "centre_eV": -2.11, "lower_mark_eV": -5.4, "upper_mark_eV": -0.2}, "La 4f": {"electrons_per_atom": 0.2, "centre_eV": -1.92, "lower_mark_eV": -4.1, "upper_mark_eV": -0.2}, "Sn 5s": {"electrons_per_atom": 1.4, "centre_eV": -6.95, "lower_mark_eV": -7.3, "upper_mark_eV": -6.3}, "Sn 5p": {"electrons_per_atom": 3.0, "centre_eV": -1.6, "lower_mark_eV": -2.4, "upper_mark_eV": -0.9}, "N 2p": {"electrons_per_atom": 3.8, "centre_eV": -3.15, "lower_mark_eV": -4.3, "upper_mark_eV": -1.7}, "Te 5s": {"electrons_per_atom": 1.6, "centre_eV": -11.94, "lower_mark_eV": -12.1, "upper_mark_eV": -11.8}, "Te 5p": {"electrons_per_atom": 4.5, "centre_eV": -3.69, "lower_mark_eV": -4.3, "upper_mark_eV": -3.0}}, "states_at_the_fermi_level_per_eV_per_atom": 0.86, "mean_states_per_eV_per_atom_in_ranges_from_the_fermi_level": {"−1.5 to 0 eV": 0.55, "−0.3 to 0 eV": 0.65, "0 to 0.3 eV": 0.87, "0 to 1.5 eV": 1.9}, "shares_at_the_fermi_level_percent": {"La 5d": 80, "La 4f": 8, "Sn 5p": 7, "N 2p": 1, "the rest": 4}, "states_at_the_fermi_level_per_eV_per_atom_of_its_element": {"La 5d": 1.23, "La 4f": 0.13, "Sn 5s": 0.007, "Sn 5p": 0.27, "N 2p": 0.043, "Te 5s": 0.001, "Te 5p": 0.034}}, "structure": {"cell": {"a": 4.871, "c": 11.864}, "sites": [["La", "1a", 0, 0, 0], ["La", "2e", 0, 0.5, 0.5], ["La", "2h", 0.5, 0.5, 0.2636], ["Sn", "2g", 0, 0, 0.2875], ["N", "1d", 0.5, 0.5, 0.5], ["Te", "1c", 0.5, 0.5, 0]], "relaxed_in": "r²SCAN+rVV10", "starting_structure": "a calculated one from the Alexandria database"}, "ground_state": {"method": "r²SCAN+rVV10", "program": "our DFT code", "energy_above_hull_meV_per_atom": 75, "magnetic_order": "ferromagnetic", "kind_of_order_is_decided_in_this_method": false}, "notes_on_the_results": {"notes": ["Within 1.5 eV of the Fermi level the density of states, per eV and atom and averaged over about 0.1 eV, is highest (5.30) at +1.15 eV. It stays above half of that from +0.98 to +1.33 eV. Within 1.5 eV of the Fermi level it is lowest (0.069) at −0.55 eV.", "The remaining notes are on the crystal's structure and ground state.", "The magnetic order is undecided, since the lowest states are too close to rank with confidence. DFT often gives a metal weak moments that the real one lacks, so this one's may not be real."]}, "run_times": {"this_property": ["Our DFT code, r²SCAN+rVV10 single point with density of states (9 atoms, 147 k-points, 1,176-point k-mesh for the density of states, spin-polarised): 66 s on 16 vCPUs (Intel Xeon)."]}}